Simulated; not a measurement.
{"formula": "LaAsO4", "space_group": "I4_1/a", "property": "band gap", "method": {"name": "HSE06, without phonons or spin–orbit coupling, but for the values that name the coupling", "program": "dft"}, "notes": ["The remaining notes are on the crystal's structure and ground state.", "A real form can lie above another if it is made at high pressure or temperature. DFT can also misrank two forms, as r²SCAN puts rutile above anatase, and hcp Co above bcc."], "caution": "The crystal's structure or ground state is in some doubt; see the notes after the results.", "values": {"band_gap_eV": 6.28, "gap_type": "direct", "valence_top_at": "Γ", "conduction_bottom_at": "Γ", "least_direct_gap_eV": 6.28, "band_gap_with_spin_orbit_eV": 6.28}, "structure": {"origin_choice": 2, "cell": {"a": 5.189, "c": 11.883}, "sites": [["La", "4a", 0, 0.25, 0.125], ["As", "4b", 0, 0.25, 0.625], ["O", "16f", 0.1289, 0.0059, 0.7014]], "relaxed_in": "r²SCAN", "starting_structure": "a calculated one from the Materials Project"}, "ground_state": {"method": "r²SCAN", "program": "dft", "energy_above_hull_meV_per_atom": 8, "band_gap_eV": 4.94, "magnetic_order": "none"}, "notes_on_the_results": {"notes": ["Spin–orbit coupling doesn't change the gap in r²SCAN on this structure, and so is taken not to change HSE06's.", "The remaining notes are on the crystal's structure and ground state.", "The crystal lies 8 meV per atom above another structure of this formula, one from the Materials Project in space group P2_1/c."], "on_the_method": {"known_error": "In our tests on 19 crystals other than halides to which it gave over 6 eV, HSE06 missed the measured gap, mostly an edge of absorption, by 0.65 eV on average, and was usually too narrow."}}, "run_times": {"this_property": ["HSE06 single point with band energies (12 atoms, 32 k-points, bands at 4 k-points): 28 s on 16 vCPUs (AMD EPYC).", "r²SCAN+SOC single point with band energies (12 atoms, 75 k-points, with a search for the band edges): 58 s on 16 vCPUs (AMD EPYC).", "Together these used 23 vCPU-minutes.", "Of these, the runs added for a study of the band edges with spin–orbit coupling used 15 vCPU-minutes."]}}